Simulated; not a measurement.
{"formula": "Sc3Sb2Se", "space_group": "Immm", "property": "plasma frequency and Fermi velocity", "method": {"name": "r²SCAN", "program": "The DFT code and BoltzTraP2 26.3.1", "known_error": "In our tests on 28 metals, its plasma frequencies missed the measured ones by 13% in the median and were mostly too high, most of all in the magnets Fe and FeSn, at 1.7 and 2.6 times the measured."}, "notes": ["BoltzTraP2 interpolated the bands from 1734 irreducible k-points. The sums over the Fermi surface are at 300 K, without spin–orbit coupling. The plasma frequency is Drude's, unscreened. All electrons are taken to have one mean free path λ, which isn't calculated. Correlations that make electrons heavier are left out."], "structure": {"cell": {"a": 4.049, "b": 5.772, "c": 12.207}, "sites": [["Sc", "2a", 0, 0, 0], ["Sc", "4i", 0, 0, 0.3406], ["Sb", "4j", 0.5, 0, 0.1691], ["Se", "2d", 0.5, 0, 0.5]], "relaxed_in": "r²SCAN", "starting_structure": "a calculated one from the Alexandria database"}, "values": {"plasma_frequency_eV": 3.63, "rms_fermi_velocity_1e5_m_per_s": 5.82, "resistivity_times_mean_free_path_1e-16_ohm_m2": 22.2, "lowest_plasma_frequency_eV": 3.53, "highest_plasma_frequency_eV": 3.81, "resistivity_times_mean_free_path_along_best_axis_1e-16_ohm_m2": 21.0, "resistivity_times_mean_free_path_along_worst_axis_1e-16_ohm_m2": 23.0}, "ground_state": {"method": "r²SCAN", "program": "dft", "energy_above_hull_meV_per_atom": 20, "magnetic_order": "none"}, "notes_on_the_results": {"notes": ["The plasma frequency is 3.81 eV along b, 3.56 along a and 3.53 along c, with a root mean square of 3.63.", "The resistivity times λ is 21.0 × 10⁻¹⁶ Ω m² along b, 22.6 along c and 23.0 along a, with a harmonic mean of 22.2."]}, "run_times": {"this_property": ["r²SCAN single point with band energies (6 atoms, 320 k-points, bands at 98 k-points): 15 s on 4 vCPUs (AMD EPYC).", "r²SCAN single point with band energies, 6 runs (6 atoms, 320 k-points): from 7 s (bands at 320 k-points) to 21 s (bands at 1,734 k-points) on 16 vCPUs (AMD EPYC), summing to 69 s.", "BoltzTraP2, band interpolation and Boltzmann transport, 4 runs (6 atoms, 6 bands): from 4 s (98 irreducible k-points) to 15 s (1,734 irreducible k-points) on 4 vCPUs (Intel Xeon), summing to 27 s.", "Together these used 21 vCPU-minutes."]}}